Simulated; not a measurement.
{"formula": "YNiZn3", "space_group": "P2_1/m", "property": "Bader charges", "method": {"name": "r²SCAN, with Bader's analysis of the density", "program": "our DFT code", "known_error": "In our tests on over 100 crystals, our DFT code's and VASP's mean charges of an element differed by 0.01 e in the median, and by about 0.3 e at most, in perchlorates, where our DFT code's match a calculation with all the electrons."}, "notes": ["Sites are numbered by element in the order of the structure's list, and are given only where an element's atoms differ by 0.05 e or more.", "A Bader charge is not an oxidation state: in a salt it's usually smaller, and in an alloy it also counts how the atoms share the space.", "Our own script averages the atoms' charges, and gives any maximum of the density on a bond between two like atoms of a non-metal or metalloid to those atoms.", "Electrons between the atoms, as in an electride, count as an atom's unless the density has a maximum there."], "values": {"mean_charges_e": {"Y": 1.62, "Ni": -0.7, "Zn": -0.31}, "charges_of_unlike_sites_e": {"Zn1": -0.38, "Zn2": -0.17, "Zn3": -0.37}, "mean_basin_volumes_Å3": {"Y": 16.4, "Ni": 15.3, "Zn": 17.3}}, "structure": {"cell": {"a": 6.284, "b": 4.079, "c": 6.689, "beta": 103.03}, "sites": [["Y", "2e", 0.2043, 0.25, 0.1885], ["Ni", "2e", 0.4698, 0.25, 0.7428], ["Zn", "2e", 0.0836, 0.25, 0.6489], ["Zn", "2e", 0.6698, 0.25, 0.4707], ["Zn", "2e", 0.6665, 0.25, 0.0971]], "relaxed_in": "r²SCAN", "starting_structure": "a calculated one from the Alexandria database"}, "ground_state": {"method": "r²SCAN", "program": "our DFT code", "energy_above_hull_meV_per_atom": 87, "magnetic_order": "none"}, "run_times": {"this_property": ["Our DFT code, r²SCAN single point with Bader charges (10 atoms, 504 k-points): 35 s on 16 vCPUs (Intel Xeon)."]}}